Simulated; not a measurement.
{"formula": "PrAlO3", "space_group": "R-3c", "property": "dielectric response", "method": {"name": "r²SCAN perturbation theory, at 0 K", "program": "our DFT code", "known_error": "In our tests against measurements, in r²SCAN, electronic permittivities of main-group and closed-shell compounds were typically 4% too high (65 crystals), and static ones from 20 to 40 were 16% off (20, mostly measured at room temperature); in oxides with 4f in the core, three electronic ones were within 7% and four static ones under 30 were 1 to 22% off."}, "notes": ["The indices and the reflectance, at normal incidence, hold well below the gap and above the vibrations, and the polarisability is by Clausius and Mossotti's relation. A single permittivity is a mean over directions, and the single index and the reflectance follow from the mean electronic permittivity. The principal indices are listed lowest first, and the birefringence is their spread.", "Tensors have x along a and y in the plane of a and b, and a Born tensor is that of the atom at its site's listed position, with a row for each direction of the field.", "The listed frequencies are harmonic, at Γ and transverse, with each degenerate set given once. Stability away from Γ wasn't calculated.", "The remaining notes are on the crystal's structure and ground state.", "Pr is calculated as trivalent, with its 4f electrons held in the core, so their moment and levels are left out. Its PAW file is pslibrary's, regenerated with an added f projector that was set by agreement with VASP.", "Pr's filled 4f level can really lie above the anions' bands, and narrow the gap greatly.", "The gap in r²SCAN is usually too narrow, unless a real 4f level lies inside it."], "structure": {"cell": {"a": 5.353, "c": 12.995}, "sites": [["Pr", "6a", 0, 0, 0.25], ["Al", "6b", 0, 0, 0], ["O", "18e", 0.4585, 0, 0.25]], "relaxed_in": "r²SCAN", "starting_structure": "a calculated one from the Materials Project"}, "values": {"static_permittivity": 23.6, "electronic_permittivity": 4.3, "ionic_permittivity": 19.3, "refractive_index": 2.07, "principal_refractive_indices": [2.058, 2.08, 2.08], "birefringence": 0.022, "reflectance_below_the_gap": 0.122, "electronic_polarisability_Å3_per_formula_unit": 6.72, "static_permittivity_tensor": [[21.0, 0, 0], [0, 21.0, 0], [0, 0, 28.7]], "electronic_permittivity_tensor": [[4.33, 0, 0], [0, 4.33, 0], [0, 0, 4.24]], "born_charges_e": [{"site": "Pr", "mean": 4.27, "tensor": [[4.33, 0, 0], [0, 4.33, 0], [0, 0, 4.16]]}, {"site": "Al", "mean": 2.96, "tensor": [[2.98, 0.21, 0], [-0.21, 2.98, 0], [0, 0, 2.9]]}, {"site": "O", "mean": -2.41, "tensor": [[-2.45, 0, 0], [0, -2.42, -0.03], [0, -0.03, -2.36]]}], "infrared_active_frequencies_cm-1": [159, 198, 315, 427, 433, 497, 638, 663], "permittivity_that_each_adds": [6.78, 7.86, 0.03, 1.25, 3.04, 0.03, 0.12, 0.17], "other_optical_frequencies_cm-1": [56, 134, 165, 230, 391, 471, 475, 503, 505, 770], "highest_polar_longitudinal_frequency_cm-1": 741}, "measured": ["Measured: static permittivity 23.2 (at microwave frequency).", "Measured: static permittivity 23.2 (ceramic, at 10 GHz)."], "ground_state": {"method": "r²SCAN", "program": "our DFT code", "energy_above_hull_meV_per_atom": 0, "magnetic_order_without_4f_moments": "none"}, "notes_on_the_results": {"notes": ["Of the 19.3 that the ions add to the mean permittivity, 7.86 comes from the vibration at 198 cm⁻¹ (kinetic energy 52% O, 33% Pr and 15% Al), 6.78 from that at 159 cm⁻¹ (54% O, 34% Pr and 12% Al) and 3.04 from that at 433 cm⁻¹ (64% Al and 36% O). The polar vibrations' mean frequency, weighted by what each adds and taken over inverse squares, is 198 cm⁻¹.", "The lowest optical vibration's kinetic energy is 90% O, and the highest one's 100% O.", "The structure's symmetry forbids piezoelectricity."]}, "run_times": {"this_property": ["Our DFT code, r²SCAN DFPT Γ-point phonons, permittivity and Born charges with their ground state (10 atoms, 108 k-points, 144-point k-mesh for the field's response in a reduced basis, 768-point k-mesh for the sum of the electric susceptibility): 1.8 min on 16 vCPUs (AMD EPYC)."]}}